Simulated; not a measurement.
{"formula": "RuP3", "space_group": "P-1", "property": "point defect", "of": {"defect": "P vacancy", "site": ["P", "2i", 0.1604, 0.7815, 0.3424]}, "method": {"name": "DD-RSH-CAM supercell at one k-point, with the atoms held where r²SCAN left them after a search in PBEsol, and corrected for its size", "program": "VASP 6.6.1, with our DFT code for the band gap and the permittivities, and pydefect 0.10.1 for the correction", "known_error": "This sort of defect wasn't checked systematically, but donors' levels deeper than 0.1 eV were 0.4 eV from measured ones on average, and anion vacancies' 0.2 eV."}, "notes": ["Each charge's spin was chosen at a k-point that splits degenerate levels, and in PBEsol unless another came close there, so a higher one may be the true one.", "The remaining notes are on the crystal's structure and ground state.", "The gap in r²SCAN is typically 20 to 30% too narrow, by our tests."], "caution": "Some of these results are doubtful; see the notes after them.", "values": {"host_band_gap_eV": 1.79, "further_charges_may_be_stable": true}, "structure": {"cell": {"a": 5.895, "b": 5.953, "c": 8.118, "alpha": 68.66, "beta": 70.26, "gamma": 72.78}, "sites": [["Ru", "2i", 0.2232, 0.3664, 0.0437], ["Ru", "2i", 0.2726, 0.0699, 0.6278], ["P", "2i", 0.1604, 0.7815, 0.3424], ["P", "2i", 0.1774, 0.6619, 0.7658], ["P", "2i", 0.1825, 0.0519, 0.9409], ["P", "2i", 0.3068, 0.4713, 0.5521], ["P", "2i", 0.3297, 0.0814, 0.3195], ["P", "2i", 0.3476, 0.6832, 0.0855]], "relaxed_in": "r²SCAN", "starting_structure": "a calculated one from the Materials Project"}, "ground_state": {"method": "r²SCAN", "program": "our DFT code", "energy_above_hull_meV_per_atom": 0, "magnetic_order": "none"}, "notes_on_the_results": {"notes": ["Charges from +3 to −3 were calculated, in a supercell of 64 atoms whose images lie 9.5 Å apart. There, at one mean-value k-point, away from Γ, VASP relaxed 24 defect structures with PBEsol, and then, with r²SCAN, the best at each charge that the defect held. A relaxation stops, often at its first step in the second functional, once it is predicted to gain under 4 meV more in the first or 8 meV in the second, and that gain is counted. One that runs out of steps may have up to 50 meV left. The size correction (after Kumagai and Oba) uses a static permittivity of 20 to 21 by axis. Of three sites it is on the one that is lowest at a charge of +1, by 0.02 and 0.86 eV in PBEsol. Its other charges were started only there, and on another site its levels may differ. Of the six sites that P has, only three were calculated.", "VASP then ran DD-RSH-CAM on five of the defect's structures and on the perfect cell, with the atoms held. Those are the states that were stable in r²SCAN or might become so, and the hybrid hasn't tested any other charge. The valence-band top is the perfect cell's highest level, moved by r²SCAN's step from its k-point to the true top, and the gap of 1.8 eV is DD-RSH-CAM's by our DFT code. DD-RSH-CAM's share of exact exchange falls from 100% at short range to 6% at long range, which is the inverse of the crystal's electronic permittivity, and is half way between at 0.3 Å. Where a band edge is made of d levels whose shell isn't full, DD-RSH-CAM's gap can be far too wide: by 1 to 3 eV in the monoxides from MnO to NiO (Liu et al., 2020, J. Phys.: Condens. Matter 32, 015502). In our tests it is 0.7 eV too wide in TiO₂, whose shell is empty, and in LiCoO₂, whose cobalt has no moment, it is 6.5 eV where HSE06 gives 4.2.", "As the Fermi level rises through the gap, the defect's charge seems to go from +1 to 0, then −1, then −2, then −3. (+1/0) lies 0.88 eV above the valence-band top and 0.91 eV below the conduction-band bottom. (0/−1) lies 1.15 eV above the valence-band top and 0.64 eV below the conduction-band bottom. (−1/−2) lies 1.47 eV above the valence-band top and 0.32 eV below the conduction-band bottom. (−2/−3) lies 1.78 eV above the valence-band top and 0.01 eV below the conduction-band bottom.", "Counting from the valence-band top, the study from r²SCAN's energies, in HSE06's gap of 1.9 eV, has (+1/0) at 1.02 eV; (0/−1) at 1.26 eV; (−1/−2) at 1.62 eV; (−2/−3) at 1.84 eV. That puts (+1/0) 0.91 eV, (0/−1) 0.66 eV, (−1/−2) 0.31 eV and (−2/−3) 0.09 eV below HSE06's conduction-band bottom. Not all of that study's levels are settled.", "At a charge of +1, its 3 nearest P (at first 2.20 Å away) move by up to 0.3 Å outwards and 0.2 Å inwards, and its nearest Ru (at first 2.40 Å away) moves about 0.1 Å outwards. At a charge of 0, with one unpaired electron and 62% of the atoms' spin on one Ru, its 3 nearest P (at first 2.20 Å away) move by up to 0.3 Å outwards and 0.2 Å inwards, and its nearest Ru (at first 2.40 Å away) moves about 0.15 Å outwards. At a charge of −1, with two unpaired electrons and 52% of the atoms' spin on one Ru and one P, its 3 nearest P (at first 2.20 Å away) move by up to 0.3 Å outwards and 0.2 Å inwards, and its nearest Ru (at first 2.40 Å away) moves about 0.15 Å outwards. At a charge of −2, with one unpaired electron and 58% of the atoms' spin on one Ru and two P, its 3 nearest P (at first 2.20 Å away) move about 0.05 Å inwards, and its nearest Ru (at first 2.40 Å away) moves about 0.1 Å outwards. At a charge of −3, its 3 nearest P (at first 2.20 Å away) move about 0.1 Å inwards, and its nearest Ru (at first 2.40 Å away) moves about 0.15 Å outwards.", "This method has missed carriers that trap themselves on low-spin Co in its oxides, so it may miss one on Ru here, and a level near a band edge may in truth be deeper. That near the conduction-band bottom, and at so high a charge, (−2/−3) may not lie in the gap at all, given the error of the correction for the cell's size.", "The study in r²SCAN has these doubts, which the hybrid hasn't tested. A separate search, for the crystal's doping limits, found this defect lower, with a formation energy at the valence-band top of 4.16 eV at a charge of −1 and 5.82 eV at −2, though perhaps on another site. So a stable charge or a level may be missing or wrong here.", "In r²SCAN another spin lay about as low at a charge of −2. The hybrid wasn't run with that spin, so such a charge may be more stable than it seems here."]}, "run_times": {"this_property": ["Our DFT code, r²SCAN DFPT permittivity and Born charges with their ground state (16 atoms, 112 k-points, further k-points of its own for the field's response): 85 s on 16 vCPUs (AMD EPYC).", "Our DFT code, RPA@r²SCAN dielectric matrix at one q-point with its ground state (16 atoms, 4 k-points, 1,021 empty bands, 150 eV screening cutoff): 30 s on 16 vCPUs (AMD EPYC).", "Our DFT code, DD-RSH-CAM single point (16 atoms, 75 k-points): 3.6 min on 16 vCPUs (AMD EPYC).", "Our DFT code, DD-RSH-CAM's screened stand-in single point with band energies (16 atoms, 75 k-points, bands at 5 k-points): 5.9 min on 16 vCPUs (AMD EPYC).", "Our DFT code, r²SCAN single point (16 atoms, 48 k-points): 12 s on 4 vCPUs (AMD EPYC).", "Our DFT code, HSE06 single point with band energies (16 atoms, 75 k-points, bands at 5 k-points): 6.0 min on 16 vCPUs (AMD EPYC).", "Our DFT code, r²SCAN single point with band energies (16 atoms, 75 k-points, bands at 4 k-points): 7 s on 16 vCPUs (AMD EPYC).", "Our DFT code, r²SCAN DFPT Γ-point phonons, permittivity and Born charges with their ground state (16 atoms, 112 k-points, further k-points of its own for the field's response): 2.4 min on 16 vCPUs (AMD EPYC).", "pydefect, finite-size charge corrections, 33 runs: 2 to 3 s each on 4 vCPUs, summing to 72 s.", "Its runs, timed or not, include those on the perfect crystal, and the semilocal search for the defect's structures."]}}